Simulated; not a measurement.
{"formula": "KBS2O8", "space_group": "P4/ncc", "property": "elastic stiffness", "method": {"name": "r²SCAN, from the stresses under strains of about 1% with the atoms relaxed, at 0 K", "program": "dft", "known_error": "In our tests of r²SCAN on semiconductors and insulators without moments, the bulk modulus was typically 6% from the measured one (167 crystals), and the shear modulus 4%, mostly too high (57)."}, "notes": ["The constants are the independent ones, in Voigt's notation, with x along a and y in the plane of a and b.", "The first three moduli are a polycrystal's, as Hill's means of Reuss's and Voigt's bounds, and they give the sound speeds and the Debye temperature. The hydrostatic bulk modulus is a single crystal's, in the limit of zero pressure. The minimum conductivity is Cahill's estimate of what vibrations alone would carry in the same solid fully disordered, at high temperature, and isn't the crystal's.", "An elastically stable crystal can still have unstable vibrations.", "The remaining notes are on the crystal's structure and ground state.", "The gap in r²SCAN is typically 20 to 30% too narrow, by our tests."], "structure": {"origin_choice": 2, "cell": {"a": 9.002, "c": 7.438}, "sites": [["K", "4c", 0.25, 0.25, 0.0654], ["B", "4b", 0.75, 0.25, 0], ["S", "8f", 0.0944, 0.9056, 0.25], ["O", "16g", 0.049, 0.1217, 0.8257], ["O", "16g", 0.118, 0.7188, 0.8905]], "relaxed_in": "r²SCAN", "starting_structure": "a calculated one from the Materials Project"}, "values": {"bulk_modulus_GPa": 26.9, "shear_modulus_GPa": 19.7, "young_modulus_GPa": 47.6, "poisson_ratio": 0.21, "elastically_stable": true, "elastic_constants_GPa": {"C11": 45.1, "C12": 12.1, "C13": 10.8, "C33": 96.8, "C44": 16.8, "C66": 18.5}, "density_g_per_cm3": 2.67, "hydrostatic_bulk_modulus_GPa": 25.5, "bulk_modulus_bounds_GPa": [25.5, 28.3], "shear_modulus_bounds_GPa": [18.8, 20.6], "universal_anisotropy_index": 0.58, "bulk_over_shear_modulus": 1.36, "young_moduli_along_x_y_z_GPa": [41.2, 41.2, 92.7], "linear_compressibilities_along_x_y_z_per_TPa": [16.2, 16.2, 6.71], "longitudinal_sound_speed_km_per_s": 4.47, "transverse_sound_speed_km_per_s": 2.72, "mean_sound_speed_km_per_s": 3.01, "debye_temperature_K": 385, "minimum_lattice_thermal_conductivity_W_per_m_K": 1.0}, "ground_state": {"method": "r²SCAN", "program": "dft", "energy_above_hull_meV_per_atom": 0, "magnetic_order": "none"}, "run_times": {"this_property": ["r²SCAN relaxation in a fixed cell for the elastic constants, 5 runs (48 atoms, 36 k-points): from 15 s (2 steps) to 50 s (7 steps) on 16 vCPUs (AMD EPYC), summing to 2.9 min."]}}